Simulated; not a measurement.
{"formula": "Hf7ZrO16", "space_group": "I-4m2", "property": "piezoelectric response", "method": {"name": "r²SCAN, from the Berry phases and stresses of strained cells, the Born charges and the vibrations at Γ, at 0 K", "program": "dft", "known_error": "In our tests of r²SCAN on three crystals like wurtzite, d₃₃ was 2 to 20% from the measured one, and a soft crystal's coefficients, or those whose electrons' and atoms' parts largely cancel, can be much further off."}, "notes": ["The coefficients are the independent ones of one domain, in Voigt's notation, with x along a and y in the plane of a and b. e is for a held strain, and d for a free crystal.", "The values leave out spin–orbit coupling.", "The remaining notes are on the crystal's structure and ground state.", "The gap in r²SCAN is typically 20 to 30% too narrow, by our tests."], "caution": "Some of these results are doubtful; see the notes after them.", "structure": {"cell": {"a": 7.16, "c": 10.412}, "sites": [["Hf", "2a", 0, 0, 0], ["Hf", "4f", 0, 0.5, 0.0005], ["Hf", "8h", 0.2501, 0.7501, 0.25], ["Zr", "2b", 0, 0, 0.5], ["O", "8i", 0.2484, 0, 0.152], ["O", "8i", 0.2504, 0, 0.9021], ["O", "8i", 0.2503, 0, 0.6521], ["O", "8i", 0.2515, 0, 0.4013]], "relaxed_in": "r²SCAN", "starting_structure": "an ordered model of a disordered alloy, made by putting other elements into a structure from the Materials Project or the Crystallography Open Database and relaxing it with the learned potential PET-OMat"}, "values": {"largest_longitudinal_e_C_per_m2": null, "largest_longitudinal_d_pC_per_N": null, "largest_shear_d_pC_per_N": null, "size_of_hydrostatic_d_pC_per_N": null, "largest_longitudinal_g_mV_m_per_N": null, "largest_thickness_coupling_k2_percent": null, "largest_shear_thickness_coupling_k2_percent": null, "largest_clamped_film_e31f_C_per_m2": null, "largest_harvesting_figure_GPa": null, "e_C_per_m2": null, "d_pC_per_N": null}, "ground_state": {"method": "r²SCAN", "program": "dft", "energy_above_hull_meV_per_atom": 45, "magnetic_order": "none"}, "notes_on_the_results": {"notes": ["The numbers that follow are only as calculated, and are too unsure to count as results. A small error in the forces would change the coefficients e by more than a quarter, mostly through the vibration at 64 cm⁻¹. That vibration's kinetic energy is 89% O and 11% Hf.", "Piezoelectric stress coefficients, with x along a and y in the plane of a and b: e₁₅ = 0.70 and e₃₁ = 0.04 C/m². Strain coefficients, for a free crystal, as calculated but too unsure to count: d₁₅ = 37.9 and d₃₁ = 0.3 pC/N.", "Elastic constants, with the atoms free and no field: C₁₁ = 392, C₁₂ = 245, C₁₃ = 69.5, C₃₃ = 313, C₄₄ = 18.5 and C₆₆ = 183 GPa.", "The longitudinal e is largest in size along (x, y, z) = (0.82, 0.00, 0.58), at +0.56 C/m². Of that, +0.01 comes from the electrons with the atoms held, and +0.55 from the atoms' shifts, to which the vibration at 64 cm⁻¹ (89% O and 11% Hf, by kinetic energy) gives +0.67.", "A plate's most nearly longitudinal thickness vibration has a coupling k² of up to 0.2%, with the plate's normal along (x, y, z) = (0.68, 0.00, 0.74). Along it, the static permittivity with the cell held is 77.0, and the stiffness against stretching is 227 GPa. A shear thickness vibration's k² is too unsure to count as a result, since a small error in the forces would change it by more than a quarter.", "A clamped film's transverse coefficient e₃₁,f is too unsure to count as a result, since a small error in the forces would change it by more than a quarter.", "The strain coefficients d are too unsure to count one by one, since together they would change by more than a quarter with C₁₁, C₂₂, … C₆₆ each 1 GPa stiffer and the vibrations stiffer by their likely error. Most of that change comes from the vibrations, the lowest of which is at 64 cm⁻¹. So stiffened, the largest longitudinal d would be 10.0 pC/N and the largest shear coefficient would be 25.8 pC/N. A plate's largest voltage coefficient g is less sensitive, and is 19.0 mV m/N in size, with the field along (x, y, z) = (0.59, 0.00, 0.81). The crystal isn't polar, so an equal pressure on all sides gives no polarisation.", "Those oversensitive figures came out as follows: the shear k² 2.0%, e₃₁,f 1.48 C/m², e₃₁,f²/ε 1.8 GPa, the largest longitudinal d 14.7 pC/N and the largest shear coefficient 37.9 pC/N."]}, "run_times": {"this_property": ["r²SCAN DFPT Γ-point phonons, permittivity and Born charges with their ground state (24 atoms, 75 k-points, 75-point k-mesh for the density and further k-points of its own for the field's response): 4.7 min on 4 vCPUs (AMD EPYC 9R45).", "r²SCAN single point with Berry-phase polarisation, 5 runs (24 atoms, 4×4×4 k-mesh): 73 s to 1.9 min each on 4 vCPUs (AMD EPYC), summing to 8.0 min.", "Together these used 51 vCPU-minutes."]}}